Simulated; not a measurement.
{"formula": "NaAlH4", "space_group": "I4_1/a", "property": "orbital make-up of the electronic states", "method": {"name": "r²SCAN, with Löwdin's projections of the states", "program": "our DFT code", "known_error": "In our tests on 61 crystals, our DFT code and VASP agreed within 0.05 eV on a centre and 1 point on a share nine times in ten, but another choice of orbitals often changes a share by 10 to 60% of itself, and typically moves a centre by 0.1 eV, or by 0.3 for an early metal's d and 0.7 for a metal's p."}, "notes": ["Our DFT code projects the states on free atoms' orbitals, made orthogonal by Löwdin's method, and our own script averages over energy, so counts and shares are approximate.", "A shell's centre is the mean energy of the middle 80% of its filled states, over all its element's atoms, and its marks are the means around their 10% and 90% points. Its count includes its share of the bonds, so a formally empty shell has one too.", "Energies are from the valence-band top, and states are counted down to −12 eV, or −17 for Al 3p. A shell may have gaps between its marks, so its centre is a mean and needn't be a level. Weight in a distant band can pull a mark far out, and the centre too.", "The shares of the highest filled and the lowest empty state are means over any states that are degenerate with them. Those within 0.3 eV can differ, since a flatter band nearby can outweigh that state.", "The remaining notes are on the crystal's structure and ground state.", "The gap in r²SCAN is typically 20 to 30% too narrow, by our tests."], "caution": "Some of these results are doubtful; see the notes after them.", "values": {"filled_shells": {"Al 3p": {"electrons_per_atom": 1.8, "centre_eV": -1.53, "lower_mark_eV": -3.3, "upper_mark_eV": -0.4}, "H 1s": {"electrons_per_atom": 1.3, "centre_eV": -1.63, "lower_mark_eV": -4.8, "upper_mark_eV": -0.2}}, "shares_within_0.3_eV_of_the_valence_band_top_percent": {"H 1s": 81, "Al 3p": 16, "the rest": 3}, "shares_within_0.3_eV_of_the_conduction_band_bottom_percent": {"Al 3p": 30, "H 1s": 10, "the rest": 60}, "shares_of_the_highest_filled_state_percent": {"H 1s": 85, "Al 3p": 13, "the rest": 2}, "shares_of_the_lowest_empty_state_percent": {"Al 3p": 28, "H 1s": 12, "the rest": 60}}, "structure": {"origin_choice": 2, "cell": {"a": 4.957, "c": 11.052}, "sites": [["Na", "4a", 0, 0.25, 0.125], ["Al", "4b", 0, 0.25, 0.625], ["H", "16f", 0.1403, 0.013, 0.7055]], "relaxed_in": "r²SCAN", "starting_structure": "a measured one from the Crystallography Open Database"}, "ground_state": {"method": "r²SCAN", "program": "our DFT code", "energy_above_hull_meV_per_atom": 0, "magnetic_order": "none"}, "notes_on_the_results": {"notes": ["The rest of the states lies in shells that aren't named, such as most elements' outer s, or in no orbital, as between the atoms. At the conduction-band bottom it is so large that the named shells are a poor description. Most metals' empty p shells aren't projected on, so their neighbours' counts and shares take in part of that weight.", "The remaining notes are on the crystal's structure and ground state.", "Its volume ends 5% smaller than in the measured structure from which it began, which is beyond the usual error.", "Only estimates put some other structures of this formula higher, so one may still be lower. They rest partly on a stored DFT result in our DFT code's r²SCAN, and partly on structures that a learned potential relaxed, and DFT didn't."]}, "run_times": {"this_property": ["Our DFT code, r²SCAN single point with density of states (12 atoms, 6×6×6 k-mesh, 12×12×12 k-mesh for the density of states): 14 s on 16 vCPUs (Intel Xeon)."]}}